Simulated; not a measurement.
{"step": "Mo(HN(CH3)2)(N(CH3)2)2(NH2)* → Mo(N(CH3)2)2(NH2)* + HN(CH3)2*", "face": "β-Mo₂N(001)", "about": "Part of a network of reactions for the thermal atomic layer deposition of Mo2N on itself. The slab was cut from the crystal at rev-vdW-DF2's lattice (a = 4.244, c = 7.987 Å), and is 10.3 Å thick, with its lowest 67% of atoms held and Mo and N outermost. In rev-vdW-DF2 it had the lowest surface energy of 12 endings with the film's own formula, of 8 low-index faces that aren't polar, each in its smallest cell. In rev-vdW-DF2's tests of this slab with Cl, CO and an adatom, a finer k-mesh than the energies' moved an energy of adsorption by up to 0.03 eV (1.3%), a wider cell (where the site was the same) by 0.01 eV (0.4%), and more held layers by 0.01 eV (0.6%), where the percentages are of those energies' mean size. In rev-vdW-DF2 3.5% of the bulk crystal's phonon modes are imaginary, down to 125i cm⁻¹, so it may distort, though this slab didn't. By that functional's static energies this ending would take up more N wherever the film is stable, so a lone fragment here binds to a face that would probably be partly covered. Vibrations are taken on a rigid slab, so by the reduced mass the stretch of a bond to one of its N, other than H's, can be a quarter or more too low. The film is taken to be this form of the crystal, though it may grow in another, or be amorphous.", "method": "Plane-wave PAW DFT in our DFT code. rev-vdW-DF2 made the structures and vibrations, from starts that learned potentials proposed, and r²SCAN+rVV10, optB88-vdW and RPBE are single points on those structures. optB88-vdW is close kin to rev-vdW-DF2, so their agreement shows little, and RPBE has no dispersion, so it binds large fragments too weakly. A star marks what is adsorbed. Each fragment is alone in its cell on a clean face, where a film that grows is crowded and rough. Energies are electronic, with no zero-point energy unless they say so. The slab is Mo108N54, with its lowest 108 atoms held, in a cell of 1.62 nm² by 30 Å, with a dipole correction. Its k-mesh is 2×2 shifted for structures and 2×2 shifted for energies, which are extrapolated from a Gaussian smearing of 0.2 eV. Each energy had a search for lower electronic states. rev-vdW-DF2's also tested for a magnet, and the other methods have spin only where it found one. Wavenumbers are with the slab held still, so by the reduced mass the stretch of a bond to one of its atoms is too low, by up to about half where that atom is much the lighter. Reactants and products are each at their lowest found, and apart, from runs that aren't among those timed here. Atoms count as bonded within 1.22 times the sum of their covalent radii plus 0.1 Å, and hollows of different stacking aren't told apart.", "search": "The learned potential PET-MAD began 18 scans and 40 guesses with the bonds half made, and refined the lowest, which it also tried at 24 other places. Another learned potential climbed from 32 copies of the lowest tops. DFT tried 3 of the lowest paths, and a lower one may exist. Moves between sites and conformers are taken to be faster than the step. One calculator jumped between all these structures, which is the likely cause of any warning on its trajectory's energy.", "known_errors": ["Against 15 barriers of small molecules on Ru, Rh, Ir and NiAl, derived from measurements (three are those of functionals that match molecular beams, one of them RPBE), the mean absolute error was 0.41 eV (46% of the mean size) in rev-vdW-DF2, 0.50 (55%) in r²SCAN+rVV10, 0.35 (39%) in optB88-vdW and 0.16 (18%) in RPBE. On average rev-vdW-DF2 put the 7 from the gas 0.56 eV (77%) too low, the 5 splittings on the surface 0.29 eV (31%) too low and the 3 recombinations 0.28 eV (22%) too high. In rev-vdW-DF2, 29 differences between them of over 0.2 eV (0.87 on average) were 58% off, and 86% had the right sign. So rev-vdW-DF2 missed our pass mark (0.2 eV and 25%, with differences under 50% off and 85% right in sign). RPBE met it. Trends between faces are barely tested. No measured case had a halogen, a precursor or a large ligand, or was on Mo or a silicide.", "In all 26 whole reactions that were checked against tabulated enthalpies (of metal halides, carbonyls and RuO₄), all four methods put the way from the gaseous precursor to the film too far uphill, by a mean 1.6 to 1.9 eV a molecule (47% to 57% of the mean size). Their spread doesn't show this error, and how it's shared among the steps is unknown.", "A random 162 steps were searched again on PET-MAD alone, about three times as hard and from another seed. In rev-vdW-DF2 its top was over 0.1 eV lower (about 14% of a typical barrier) in 24, and that much higher in 11. Only 10 of the lower ones were converged saddles that lead to the products, and those were at most 0.5 eV lower.", "As a test of the program alone, VASP made r²SCAN+rVV10 single points on the same structures for 1099 steps of smaller fragments without spin. Its barriers differed from our DFT code's by a mean 0.004 eV (0.6% of their mean size), and by at most 0.03."], "outcome": "On the lowest proposed path DFT couldn't converge this step's saddle, so the barrier is only an estimate, which may be too high or too low. The top is no stationary point: DFT relaxed it with its reacting coordinates held where PET-MAD's path was highest, and with springs on any other bond within the adsorbate that was about to part. ", "reaction_energy_eV": {"rev-vdW-DF2": -0.43, "r²SCAN+rVV10": -0.32, "optB88-vdW": -0.44, "RPBE": -0.88, "range": "0.56 eV, 108% of their mean size (0.12 eV without RPBE)", "signs": "agree"}, "in_rev-vdW-DF2": {"apart": {"Mo(HN(CH3)2)(N(CH3)2)2(NH2)*": "Mo to 4 Mo; N to 1 Mo (×3)", "Mo(N(CH3)2)2(NH2)*": "Mo to 4 Mo; N to 1 Mo (×2)", "HN(CH3)2*": "N to 1 Mo"}, "at_the_top": {"bonds_to_the_slab_Å": {"Mo1–Mo(s)": [2.61, 2.8, 2.83, 2.99], "N16–Mo(s)": [2.19], "N25–Mo(s)": [2.19], "N30–Mo(s)": [2.13]}, "own_bonds_Å": {"C2–N6": 1.47, "N6–C8": 1.46, "Mo1–N16": 2.17, "C12–N16": 1.47, "N16–C17": 1.47, "Mo1–N25": 2.19, "C21–N25": 1.48, "N25–C26": 1.47, "Mo1–N30": 2.15}, "bader_charge_e": -0.6, "bader_charges_e": {"Mo1": 0.96, "C2": 0.33, "N6": -0.98, "C8": 0.33, "C12": 0.3, "N16": -1.09, "C17": 0.3, "C21": 0.3, "N25": -1.09, "C26": 0.3, "N30": -1.16}, "work_function_eV": {"clean": 4.16, "with_it": 3.29}, "d_band_centre_of_the_bonded_atoms_when_clean_eV": -0.31, "moment_of_the_cell_μB": 0.92, "largest_move_of_a_slab_atom_Å": 0.21, "wavenumbers_cm-1": "46i 53 62 88 90 91 121 131 138 147 161 165 168 179 189 230 234 252 272 285 296 302 312 322 329 376 384 416 434 439 442 514 518 600 667 682 802 903 911 917 983 1003 1004 1052 1058 1061 1087 1095 1106 1115 1117 1145 1187 1190 1212 1361 1362 1366 1386 1390 1394 1406 1408 1416 1418 1420 1427 1433 1436 1439 1443 1449 1461 1466 1516 2788 2819 2850 2865 2866 2867 2891 2899 2905 2906 2909 2970 2981 3022 3024 3037 3048 3123 3255 3360 3436", "structure_Å": "Mo1 0.00 0.00 1.73; C2 3.19 -0.61 4.59; H3 2.90 0.03 5.43; H4 2.57 -1.51 4.61; H5 4.25 -0.91 4.74; N6 2.99 0.12 3.34; H7 3.19 -0.48 2.53; C8 3.92 1.25 3.28; H9 3.65 2.00 4.04; H10 4.98 0.95 3.43; H11 3.87 1.74 2.29; C12 1.04 2.72 2.66; H13 1.02 2.55 3.76; H14 1.94 2.26 2.25; H15 1.08 3.82 2.49; N16 -0.16 2.15 2.03; C17 -1.30 2.78 2.71; H18 -1.34 2.49 3.78; H19 -1.19 3.88 2.67; H20 -2.26 2.54 2.24; C21 -1.21 -2.84 2.72; H22 -1.25 -2.55 3.79; H23 -1.06 -3.94 2.68; H24 -2.17 -2.64 2.24; N25 -0.08 -2.17 2.03; C26 1.13 -2.74 2.63; H27 2.03 -2.22 2.28; H28 1.07 -2.67 3.74; H29 1.23 -3.82 2.38; N30 -2.15 -0.05 1.90; H31 -2.58 -0.88 2.32; H32 -2.59 0.77 2.34; Mo(s) 1.76 -0.03 -0.19; Mo(s) -2.26 -0.03 -0.22; Mo(s) -0.19 -2.10 -0.16; Mo(s) -0.21 2.05 -0.16"}}, "notes": ["Whatever has over nine atoms other than H is in a wider cell than the rest. Each energy is taken against its own cell's clean slab."], "doubts": ["Some of these results are doubtful; see the notes after them."], "notes_on_the_results": {"doubts": ["The top has a moment in r²SCAN+rVV10 that differs from rev-vdW-DF2's by over 2 μB, so that energy may include the slab's own magnetism.", "The top had the program's warning on its electronic state: unconfirmed state."]}, "run_times": ["a search for a fragment's poses with the learned potential PET-MAD (194 atoms): 1,641 s on 16 vCPUs (AMD EPYC).", "a search for a step's saddles with the learned potential PET-MAD (194 atoms): 5,675 s on 16 vCPUs (Intel Xeon).", "a run of our DFT code that needed more memory (194 atoms): 2,423 s on 16 vCPUs (AMD EPYC).", "rev-vdW-DF2 search for a saddle and its ends in our DFT code, with the learned potential PET-MAD choosing the steps (194 atoms): 37,305 s on 32 vCPUs (Intel Xeon).", "rev-vdW-DF2 relaxation of a slab in our DFT code (162 atoms): 446 s on 16 vCPUs (Intel Xeon).", "rev-vdW-DF2 single point on a slab in our DFT code, with a search for lower electronic states, 3 runs (162 to 194 atoms): 199 to 876 s each on 16 vCPUs (AMD EPYC, Intel Xeon).", "r²SCAN+rVV10 single point on a slab in our DFT code, with a search for lower electronic states, 2 runs (162 to 194 atoms): 519 to 1,759 s each on 16 vCPUs (AMD EPYC, Intel Xeon).", "optB88-vdW single point on a slab in our DFT code, with a search for lower electronic states, 2 runs (162 to 194 atoms): 121 to 703 s each on 16 vCPUs (AMD EPYC).", "RPBE single point on a slab in our DFT code, with a search for lower electronic states, 2 runs (162 to 194 atoms): 101 to 2,806 s each on 16 vCPUs (Intel Xeon).", "searches for saddles and their ends with a learned potential, and not DFT (194 atoms): 30 s on one shared H100.", "rev-vdW-DF2 search for a saddle and its ends in our DFT code, with the learned potential PET-MAD choosing the steps (194 atoms): 9,295 s on 16 vCPUs (Intel Xeon).", "rev-vdW-DF2 force constants of an adsorbate by finite differences in our DFT code, 6 runs (194 atoms): 2,720 to 10,229 s each on 16 vCPUs (AMD EPYC, Intel Xeon)."]}